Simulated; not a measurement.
{"formula": "Pt3Ge", "space_group": "Imma", "property": "optical response and colour of a metal", "method": {"name": "r²SCAN", "program": "dft", "known_error": "In our tests on 21 metals, its reflectance near 633 nm missed the measured one by 4 percentage points in the median, but by 19 to 28 in copper, TiN and AuAl₂, and in an earlier test by 38 in VN."}, "notes": ["The spectrum is that of independent particles, without local fields or spin–orbit coupling. The free electrons' damping isn't calculated, but taken as 0.1 eV. The transitions between bands are smeared by 0.1 eV, and their lifetimes, which would smooth peaks and dips, are left out.", "A reflectance is a flat surface's at normal incidence, and the colour is that of its mirror reflection in daylight. They and ε are means over polarisations. The film is free-standing and has that mean ε, and the sunlight is AM1.5G. The sphere is far smaller than the wavelength, and a value for a range is a mean over photon energy.", "The lowest plasmon is taken as the first energy at which ε₁ rises through zero with an ε₂ under 2, or under 5 if that zero is sharp. The strongest peak of energy loss can lie far higher. Over 8 eV ε₁ often grazes zero, so the plasmon can be many eV wide, and another zero could have counted. Its energy hasn't been tested against measurement."], "caution": "The crystal's structure or ground state is in some doubt; see the notes after the results.", "structure": {"cell": {"a": 5.638, "b": 8.014, "c": 5.436}, "sites": [["Pt", "4e", 0, 0.25, 0.0881], ["Pt", "8g", 0.25, 0.5348, 0.25], ["Ge", "4e", 0, 0.25, 0.534]], "relaxed_in": "r²SCAN", "starting_structure": "a guess, made by putting other elements into another crystal's structure, and relaxing or resizing it with learned potentials"}, "values": {"unscreened_plasma_energy_of_free_electrons_eV": 1.8, "polarisation_of_plasmon_and_onset": "none, as they are those of the mean ε", "lowest_plasmon_eV": 21.37, "interband_onset_eV": null, "reflectance_percent": {"450 nm": 58, "550 nm": 61, "633 nm": 60, "650 nm": 60}, "permittivity_at_633_nm": {"ε1": 8.8, "ε2": 37}, "interband_ε2": {"0.5 eV": 43, "0.75 eV": 35, "1 eV": 31, "1.25 eV": 31, "1.5 eV": 32, "2 eV": 36, "3 eV": 17, "5 eV": 8.6}, "colour_CIELAB": {"L*": 82, "a*": -1, "b*": 2, "C*": 3}, "sunlight_absorbed_by_an_opaque_piece_percent": 42, "daylight_through_a_10_nm_film_percent": 13, "width_of_hyperbolic_range_eV": 0.0, "absorption_of_a_small_sphere_in_water_um2_per_um3": {"400 to 700 nm": 10, "700 to 1350 nm": 2.8}, "mean_interband_ε2_from_800_to_2500_nm": 34}, "ground_state": {"method": "r²SCAN", "program": "dft", "energy_above_hull_meV_per_atom": 9, "magnetic_order": "none"}, "notes_on_the_results": {"notes": ["The mean ε₁ first rises through zero at 0.16 eV, but with an ε₂ of 125 that is too damped to count as a plasmon. The lowest zero that is sharp, or has little loss, is the plasmon at 21.37 eV.", "Up to 8 eV, the mean ε₂ of the transitions between bands has a local peak of 38 at 1.9 eV. It is already over 1 at 0.3 eV, the lowest energy that is looked at, so no onset is given. A clear window, in which it stays under 1 just above the plasmon, is looked for only where the plasmon lies under 5 eV.", "At 633 nm, depending on the polarisation, it reflects 57% along a, 57% along b and 66% along c, a contrast of 9 points.", "The absorption of a small sphere of it in water has no strong, clear peak between 0.5 and 5 eV, but rises to 57 μm² per μm³ by 5 eV. The sphere's plasmon needs ε₁ near −3.5 and a small ε₂.", "From 5.34 eV to 6.11 eV, ε₁ is negative for one polarisation and positive for another, and that is the widest of several such stretches. But to count as hyperbolic it has to be larger in size than ε₂ in both, and no such range is 0.05 eV wide. Within that stretch it comes nearest at 5.76 eV, where ε is −0.02 + 7.9i along a, 0.60 + 8.3i along b and −0.63 + 7.9i along c.", "The remaining notes are on the crystal's structure and ground state.", "Another structure of this formula, one built by analogy with a form of Pt₃Si, in space group C2/m, lies 6 meV per atom below the crystal."]}, "run_times": {"this_property": ["r²SCAN single point with independent-particle optics (8 atoms, 8×8×8 k-mesh, 68 empty bands): 21 min on 4 vCPUs (AMD EPYC)."]}}